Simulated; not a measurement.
{"formula": "CaAgZnF6", "space_group": "P4_2nm", "property": "effective masses", "method": {"name": "r²SCAN without spin–orbit coupling or phonons, as the bare bands' conductivity masses, averaged over each edge's carriers at 300 K", "program": "The DFT code and BoltzTraP2 26.3.1", "known_error": "We have no test on magnets or on bands as narrow as its electrons' and holes', whose masses depend strongly on the functional, and whose real carriers often hop as small polarons."}, "notes": ["A carrier's mass is the harmonic mean over directions.", "The distance to the next band is the least at one k-point, among the states within 0.1 eV of the edge.", "The masses are averaged over magnetic domains.", "The moments are held in their order, which a real crystal may have lost at 300 K. Another order, even of nearly the same energy, can halve or double a heavy mass.", "Values are capped at 50 mₑ. A heavier mass is only rough, and the interpolation's noise can make it far too light.", "The remaining notes are on the crystal's structure and ground state.", "r²SCAN can choose the wrong magnetic order, or give one to a crystal that really has none."], "caution": "Some of these results are doubtful; see the notes after them.", "values": {"electron_mass_mₑ": 16, "electron_masses_by_direction_mₑ": {"in the ab plane": 13, "along c": 31}, "electron_density_of_states_mass_mₑ": 8.7, "effective_density_of_conduction_states_at_300_K_per_cm3": 6.4e+20, "distance_to_the_next_conduction_band_of_its_spin_eV": 0.0, "hole_mass_mₑ": "over 50", "hole_masses_by_direction_mₑ": {"in the ab plane": "over 50", "along c": "over 50"}, "hole_density_of_states_mass_mₑ": 29, "effective_density_of_valence_states_at_300_K_per_cm3": 3.9e+21, "distance_to_the_next_valence_band_of_its_spin_eV": 0.0}, "structure": {"cell": {"a": 4.909, "c": 10.37}, "sites": [["Ag", "2a", 0, 0, 0], ["Ca", "2a", 0, 0, 0.3291], ["Zn", "2a", 0, 0, 0.6667], ["F", "4c", 0.1862, 0.1862, 0.8161], ["F", "4c", 0.1974, 0.1974, 0.5089], ["F", "4c", 0.2163, 0.2163, 0.166]], "relaxed_in": "r²SCAN", "starting_structure": "a calculated one from the Alexandria database"}, "ground_state": {"method": "r²SCAN", "program": "dft", "energy_above_hull_meV_per_atom": 75, "magnetic_order": "antiferromagnetic"}, "notes_on_the_results": {"notes": ["Holes: 150 mₑ in the ab plane and 110 along c, with a harmonic mean of 140. Their density-of-states mass, with all bands and valleys, is 29.1 mₑ. At the edge's own wavevector, the next band of its spin lies 0.04 eV lower. Among the states within 0.1 eV of the edge, that vertical distance falls to zero.", "The gap of these bands, 0.71 eV, is well under HSE06's, 2.48, so their edges may be other states than the real ones, or have other shapes.", "The magnetic cell is twice as large as the crystal's primitive cell. That folds the bands, so the next band can be the same one, brought from another wavevector.", "The remaining notes are on the crystal's structure and ground state.", "Without a U, the gap in r²SCAN of a compound with moments on an open d shell can be several times too narrow."]}, "run_times": {"this_property": ["r²SCAN single point with band energies, 6 runs (36 atoms, 72 k-points, spin-polarised): from 88 s (bands at 38 k-points) to 4.4 min (bands at 160 k-points) on 16 vCPUs (AMD EPYC), summing to 19 min.", "BoltzTraP2, band interpolation and Boltzmann transport (36 atoms, 16 bands, 87 irreducible k-points): 5 s on 4 vCPUs (AMD EPYC).", "Together these used 5.1 vCPU-hours."]}}